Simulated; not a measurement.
{"step": "Ru(CH3)F4* → RuF4* + CH3*", "face": "RuAl(110)", "about": "Part of a network of reactions for the thermal atomic layer deposition of RuAl on itself. The slab was cut from the crystal at rev-vdW-DF2's lattice (a = 2.993 Å), and is 6.3 Å thick, with its lowest 50% of atoms held and Al and Ru outermost. In rev-vdW-DF2 its surface energy is 42% above that of the lowest face that was tried, (100), at chemical potentials midway between those of the film's equilibria with its two neighbouring solids. In rev-vdW-DF2's tests of this slab with Cl, CO and an adatom, a finer k-mesh than the energies' moved an energy of adsorption by up to 0.007 eV (0.4%), a wider cell (where the site was the same) by 0.01 eV (0.6%), and more held layers by 0.05 eV (2.7%), where the percentages are of those energies' mean size. The clean slab has no moment in rev-vdW-DF2, but r²SCAN+rVV10 has a magnetic state that is 1 meV an atom lower, which isn't used.", "method": "Plane-wave PAW DFT in our DFT code. rev-vdW-DF2 made the structures and vibrations, from starts that learned potentials proposed, and r²SCAN+rVV10, optB88-vdW and RPBE are single points on those structures. optB88-vdW is close kin to rev-vdW-DF2, so their agreement shows little, and RPBE has no dispersion, so it binds large fragments too weakly. A star marks what is adsorbed. Each fragment is alone in its cell on a clean face, where a film that grows is crowded and rough. Energies are electronic, with no zero-point energy unless they say so. The slab is Al32Ru32, with its lowest 32 atoms held, in a cell of 1.01 nm² by 22.5 Å, with a dipole correction. Its k-mesh is 2×2 shifted for structures and 3×3 for energies, which are extrapolated from a Gaussian smearing of 0.2 eV. Each energy had a search for lower electronic states. rev-vdW-DF2's also tested for a magnet, and the other methods have spin only where it found one. Wavenumbers are with the slab held still, so by the reduced mass the stretch of a bond to one of its atoms is too low, by up to about half where that atom is much the lighter. Reactants and products are each at their lowest found, and apart, from runs that aren't among those timed here. Atoms count as bonded within 1.22 times the sum of their covalent radii plus 0.1 Å, and hollows of different stacking aren't told apart.", "search": "The learned potential PET-MAD began 36 scans and 80 guesses with the bonds half made, and refined the lowest, which it also tried at 24 other places. Another learned potential climbed from 32 copies of the lowest tops. A second search began from a low pose of Ru(CH3)F4* that DFT had relaxed. DFT tried 1 of the lowest paths, and a lower one may exist. Moves between sites and conformers are taken to be faster than the step. One calculator jumped between all these structures, which is the likely cause of any warning on its trajectory's energy.", "known_errors": ["Against 15 barriers of small molecules on Ru, Rh, Ir and NiAl, derived from measurements (three are those of functionals that match molecular beams, one of them RPBE), the mean absolute error was 0.41 eV (46% of the mean size) in rev-vdW-DF2, 0.50 (55%) in r²SCAN+rVV10, 0.35 (39%) in optB88-vdW and 0.16 (18%) in RPBE. On average rev-vdW-DF2 put the 7 from the gas 0.56 eV (77%) too low, the 5 splittings on the surface 0.29 eV (31%) too low and the 3 recombinations 0.28 eV (22%) too high. In rev-vdW-DF2, 29 differences between them of over 0.2 eV (0.87 on average) were 58% off, and 86% had the right sign. So rev-vdW-DF2 missed our pass mark (0.2 eV and 25%, with differences under 50% off and 85% right in sign). RPBE met it. Trends between faces are barely tested. No measured case had a halogen, a precursor or a large ligand, or was on Mo or a silicide.", "In all 26 whole reactions that were checked against tabulated enthalpies (of metal halides, carbonyls and RuO₄), all four methods put the way from the gaseous precursor to the film too far uphill, by a mean 1.6 to 1.9 eV a molecule (47% to 57% of the mean size). Their spread doesn't show this error, and how it's shared among the steps is unknown.", "A random 162 steps were searched again on PET-MAD alone, about three times as hard and from another seed. In rev-vdW-DF2 its top was over 0.1 eV lower (about 14% of a typical barrier) in 24, and that much higher in 11. Only 10 of the lower ones were converged saddles that lead to the products, and those were at most 0.5 eV lower.", "As a test of the program alone, VASP made r²SCAN+rVV10 single points on the same structures for 1099 steps of smaller fragments without spin. Its barriers differed from our DFT code's by a mean 0.004 eV (0.6% of their mean size), and by at most 0.03."], "outcome": "On the lowest proposed path DFT found no saddle, and its start relaxed straight to the products. The top is no stationary point: DFT relaxed it with its reacting coordinates held where PET-MAD's path was highest, and with springs on any other bond within the adsorbate that was about to part.", "top_above_the_reactants_eV": {"rev-vdW-DF2": 0.42, "r²SCAN+rVV10": 0.39, "optB88-vdW": 0.65, "RPBE": 0.44, "range": "0.26 eV, 55% of their mean size (0.26 eV without RPBE)"}, "reaction_energy_eV": {"rev-vdW-DF2": -0.46, "r²SCAN+rVV10": -0.46, "optB88-vdW": -0.36, "RPBE": -0.3, "range": "0.16 eV, 41% of their mean size (0.10 eV without RPBE)", "signs": "agree"}, "rates": {"about": "By transition-state theory, at kT/h over the highest in free energy of the top and the two sides, with no tunnelling, diffusion or count of equivalent paths. Where two fragments meet, a constant is per site, and is to be multiplied by both coverages. The adsorbate's atoms vibrate harmonically on a rigid slab, with imaginary modes and those under 50 cm⁻¹ raised to that, which understates the entropy of what is loosely bound.", "°C": [200, 300, 400], "forward": {"rev-vdW-DF2_zero_point_change_to_the_top_eV": -0.04, "rev-vdW-DF2_prefactor_over_the_top_at_300_°C_per_s": "1.7e+12", "log10_rate_constant_per_s": {"rev-vdW-DF2": [8.2, 8.9, 9.4], "r²SCAN+rVV10": [8.5, 9.1, 9.6], "optB88-vdW": [5.8, 6.9, 7.7], "RPBE": [8.0, 8.7, 9.2], "range": [2.7, 2.2, 1.9], "range_without_RPBE": [2.7, 2.2, 1.9]}}, "backward": {"rev-vdW-DF2_zero_point_change_to_the_top_eV": 0.02, "rev-vdW-DF2_prefactor_over_the_top_at_300_°C_per_s": "7.0e+12", "log10_rate_constant_per_s": {"rev-vdW-DF2": [3.3, 4.9, 6.1], "r²SCAN+rVV10": [3.5, 5.1, 6.3], "optB88-vdW": [1.9, 3.8, 5.1], "RPBE": [4.7, 6.1, 7.1], "range": [2.8, 2.3, 2.0], "range_without_RPBE": [1.6, 1.3, 1.2]}}}, "in_rev-vdW-DF2": {"apart": {"Ru(CH3)F4*": "Ru to 2 Al and 1 Ru; F to 1 Al (×4)", "RuF4*": "Ru to 4 Al and 1 Ru; F to 1 Al (×4)", "CH3*": "C to 1 Al and 2 Ru"}, "along_the_path": {"top": {"eV_against_the_top_on_the_structures_mesh": 0.0, "parting_Ru1–C2_Å": 2.83, "bonded": "Ru to 2 Al and 2 Ru; C to 2 Ru; H to 1 Ru; F to 1 Al (×2); F to 1 Ru"}, "after": {"eV_against_the_top_on_the_structures_mesh": -0.03, "parting_Ru1–C2_Å": 2.99, "bonded": "Ru to 2 Al and 2 Ru; C to 2 Ru; H to 1 Ru; F to 1 Al (×2); F to 1 Ru"}}, "at_the_top": {"bonds_to_the_slab_Å": {"Ru1–Ru(s)": [2.38, 2.59], "Ru1–Al(s)": [2.86, 2.86], "C2–Ru(s)": [2.23, 2.34], "H5–Ru(s)": [1.85], "F6–Al(s)": [1.84], "F7–Al(s)": [1.84], "F9–Ru(s)": [2.15]}, "own_bonds_Å": {"C2–H3": 1.1, "C2–H4": 1.1, "C2–H5": 1.19, "Ru1–F6": 2.08, "Ru1–F7": 2.08, "Ru1–F8": 1.91, "Ru1–F9": 2.02}, "bader_charge_e": -1.88, "bader_charges_e": {"Ru1": 1.13, "C2": -0.37, "H3": 0.05, "H4": 0.08, "H5": -0.02, "F6": -0.79, "F7": -0.79, "F8": -0.57, "F9": -0.59}, "work_function_eV": {"clean": 4.91, "with_it": 5.85}, "d_band_centre_of_the_bonded_atoms_when_clean_eV": -0.83, "largest_move_of_a_slab_atom_Å": 0.25, "wavenumbers_cm-1": "56 72 83 102 107 153 155 159 208 272 285 330 344 349 381 411 424 435 571 693 838 1213 1357 1511 2018 2942 3018", "structure_Å": "Ru1 0.00 0.00 2.02; C2 1.84 2.15 1.83; H3 2.50 1.46 2.38; H4 1.07 2.48 2.54; H5 2.53 3.12 1.83; F6 1.67 -1.24 2.06; F7 -1.74 1.14 2.04; F8 0.39 0.61 3.80; F9 -1.17 -1.64 2.14; Al(s) 1.72 -1.40 0.23; Al(s) -1.89 1.15 0.21; Ru(s) 0.83 1.16 0.11; Ru(s) -0.94 -1.35 0.02; Ru(s) 2.45 3.49 0.02"}}, "notes_on_the_results": {"doubts": ["RuF4* has a moment, but r²SCAN+rVV10 would make the whole slab a magnet. So that method ran without spin, and its energy includes rev-vdW-DF2's change with spin, of -0.00 eV."]}, "run_times": ["a search for a fragment's poses with the learned potential PET-MAD (73 atoms): 511 s on 16 vCPUs (AMD EPYC).", "a search for a step's saddles with the learned potential PET-MAD, 2 runs (73 atoms): 2,384 to 3,096 s each on 16 vCPUs (AMD EPYC, Intel Xeon).", "rev-vdW-DF2 search for a saddle and its ends in our DFT code, with the learned potential PET-MAD choosing the steps, 2 runs (73 atoms): 938 to 6,626 s each on 16 vCPUs (Intel Xeon).", "rev-vdW-DF2 relaxation of a slab in our DFT code (64 atoms): 22 s on 16 vCPUs (AMD EPYC).", "rev-vdW-DF2 single point on a slab in our DFT code, with a search for lower electronic states, 3 runs (64 to 73 atoms): 40 to 566 s each on 16 vCPUs (Intel Xeon).", "r²SCAN+rVV10 single point on a slab in our DFT code, with a search for lower electronic states, 2 runs (64 to 73 atoms): 60 to 106 s each on 16 vCPUs (AMD EPYC).", "optB88-vdW single point on a slab in our DFT code, with a search for lower electronic states, 2 runs (64 to 73 atoms): 31 to 61 s each on 16 vCPUs (AMD EPYC, Intel Xeon).", "RPBE single point on a slab in our DFT code, with a search for lower electronic states, 2 runs (64 to 73 atoms): 22 to 64 s each on 16 vCPUs (Intel Xeon).", "searches for saddles and their ends with a learned potential, and not DFT (73 atoms): 30 s on one shared H100.", "rev-vdW-DF2 force constants of an adsorbate by finite differences in our DFT code, 2 runs (73 atoms): 327 to 465 s each on 16 vCPUs (AMD EPYC, Intel Xeon)."]}